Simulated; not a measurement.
{"formula": "ScIrGe", "space_group": "P4/nmm", "property": "relaxed structure and formation energy", "method": {"name": "r²SCAN", "program": "our DFT code", "known_error": "On alloys and other crystals with few anions or none in our tests, it missed measured formation enthalpies by 0.05 eV per atom and volumes by 1.5% on average. Its competing phases and elements may have used any of our builds. Put on one zero, their energies agreed within 0.13 meV per atom in nine of ten, but about one magnetic run in fifty ended in another state."}, "notes": ["The values with spin–orbit coupling rest on a further run, with no atom moved. All the others leave it out. In our tests on six compounds, our DFT code and VASP differed by 0.01 eV per atom on average in the coupling's effect on the formation energy.", "The hull is built from a list of measured and predicted phases of these elements, in the same method. Most of those were relaxed by a learned potential and then loosely by DFT, which in a few left the potential's cell as it was.", "In our tests the cohesive energies of 22 transition metals missed by 0.4 eV per atom on average, and a compound carries its elements' errors in proportion.", "The states at the Fermi level are averaged over about 0.1 eV.", "The formation energy is relative to hcp Sc (ferromagnetic in r²SCAN, unlike the real metal; the moments lower that metal by about 40 meV per Sc atom), fcc Ir and diamond Ge."], "caution": "Some of these results are doubtful; see the notes after them.", "structure": {"origin_choice": 2, "cell": {"a": 4.04, "c": 6.464}, "sites": [["Sc", "2c", 0.25, 0.25, 0.3069], ["Ir", "2a", 0.75, 0.25, 0], ["Ge", "2c", 0.25, 0.25, 0.7562]], "relaxed_in": "r²SCAN", "before_relaxation": {"source": "a guess, made by putting other elements into a known structure and scaling its cell", "space_group": "P4/nmm", "origin_choice": 2, "cell": {"a": 3.95, "c": 6.619}, "sites": [["Sc", "2c", 0.25, 0.25, 0.33], ["Ir", "2a", 0.75, 0.25, 0], ["Ge", "2c", 0.25, 0.25, 0.83]]}}, "values": {"formation_energy_eV_per_atom": -0.907, "energy_above_hull_meV_per_atom": 128, "cohesive_energy_eV_per_atom": 5.92, "band_gap_eV": 0.0, "states_at_fermi_level_per_eV_per_atom": 0.3, "unenhanced_sommerfeld_coefficient_mJ_per_K2_per_mol_of_atoms": 0.71, "density_g_per_cm3": 9.75, "volume_Å3_per_atom": 17.58, "magnetic_order": "none", "formation_energy_with_spin_orbit_eV_per_atom": -0.896, "band_gap_with_spin_orbit_eV": 0.0, "states_at_fermi_level_with_spin_orbit_per_eV_per_atom": 0.3, "dimensions_of_bonding": 3, "is_polar": false, "nearest_neighbours_Å": {"Ir–Ge": 2.56, "Sc–Ir": 2.83}, "neighbours": {"Sc": "4 Ir at 2.83 Å and 5 Ge (4 at 2.89 and 1 at 2.90 Å)", "Ir": "4 Ge at 2.56 Å, 4 Sc at 2.83 Å and 4 Ir at 2.86 Å [cuboctahedron]", "Ge": "4 Ir at 2.56 Å and 5 Sc (4 at 2.89 and 1 at 2.90 Å)"}, "shortest_distances_of_other_pairs_Å": {"Sc–Sc": 3.79}, "lowest_mixture_of_other_formulas": [{"formula": "Sc4Ir7Ge6", "space_group": "Im-3m", "share_of_atoms": 0.472, "formation_energy_eV_per_atom": -0.927, "structure_is_from": "the Materials Project"}, {"formula": "Sc2IrGe2", "space_group": "P4/mbm", "share_of_atoms": 0.417, "formation_energy_eV_per_atom": -0.969, "structure_is_from": "OQMD"}, {"formula": "ScIr", "space_group": "Pm-3m", "share_of_atoms": 0.111, "formation_energy_eV_per_atom": -1.122, "structure_is_from": "the Materials Project"}], "energy_above_that_mixture_meV_per_atom": 60}, "notes_on_the_results": {"notes": ["DFT reaches this structure both by itself and after a learned potential has taken the relaxation's first steps. No distortion of lower symmetry was looked for, except any that an order of spins or orbitals brings, so the crystal may be unstable against one.", "The crystal's relaxation moved far from the starting structure.", "The crystal lies 128 meV per atom above another structure of this formula, one from the Materials Project in space group Pnma. That structure has a formation energy of −1.035 eV per atom and 16.7 Å³ per atom, and is listed with 12 atoms in its primitive cell. On its own mesh of k-points, that structure's gap is zero in r²SCAN. The Materials Project or the COD lists a sample in that space group.", "No lower state came from starting with parallel spins."]}, "run_times": {"relaxation_and_ground_state": ["The learned potential PET-MAD, first guess at the structure, which DFT may not use (6 atoms): 13 s on 4 vCPUs (AMD EPYC).", "Our DFT code, r²SCAN single point, 6 runs (6 atoms): from 5 s (294 k-points, spin-polarised, light settings) to 16 s (96 k-points, spin-polarised) on 4 vCPUs, summing to 54 s.", "Our DFT code, r²SCAN relaxation, 3 runs (6 atoms): from 11 s (384 k-points, 5 steps) to 22 s (150 k-points, spin-polarised, 8 steps) on 4 vCPUs, summing to 50 s.", "Our DFT code, r²SCAN single point with band energies (6 atoms, 392 k-points, bands at 193 k-points): 11 s on 4 vCPUs (AMD EPYC).", "Our DFT code, r²SCAN single point with density of states (6 atoms, 245 k-points, 1,960-point k-mesh for the density of states): 6 s on 4 vCPUs (AMD EPYC).", "Our DFT code, r²SCAN+SOC single point with density of states (6 atoms, 245 k-points, 1,960-point k-mesh for the density of states): 14 s on 16 vCPUs (Intel Xeon).", "Together these used 13 vCPU-minutes."]}}